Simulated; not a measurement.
{"formula": "Na3MnNp2N6", "space_group": "C2/m", "property": "magnetic ordering temperature, exchange couplings and magnons", "method": {"name": "r²SCAN fit to collinear orders' energies, with a classical Monte Carlo", "program": "The DFT code and UppASD 6.0.2", "known_error": "On insulators in our tests, it came within a quarter of the measured ordering temperature for 8 of 17, and was mostly too high."}, "notes": ["The couplings are from the energies of collinear orders, with the relaxed crystal held. 25 runs were made, in cells of up to 24 atoms. The k-meshes have 60 to 120 points.", "The Curie–Weiss temperature is much rougher than an ordering temperature, and can have the wrong sign where couplings compete.", "For Cr, Mn, Fe and Ni, r²SCAN's couplings are about 1.2 to 2.2 times too strong (judging by Alaei et al., arXiv:2504.15764). Classical spins order too low, which partly hides that in the temperature.", "The remaining notes are on the crystal's structure and ground state.", "One of its competing phases is an azide, and r²SCAN makes azides too stable beside N₂. So an azide can seem stable though the real one would release energy by giving off N₂.", "A partly filled 5f shell has several states in r²SCAN, and a calculation can end in one that is up to 0.1 eV per atom above the lowest, with another gap and another ranking of the magnetic orders.", "The ground state's moments on neptunium are the spins alone, without the orbital moments that spin–orbit coupling brings. The real moments on neptunium, and their order, may be quite different, or they may vanish.", "r²SCAN puts the filled 5f levels of neptunium too high and the empty ones too low, so the real gap may be much wider than r²SCAN's.", "r²SCAN can choose the wrong magnetic order, or give one to a crystal that really has none."], "caution": "Some of these results are doubtful; see the notes after them.", "structure": {"cell": {"a": 5.514, "b": 10.4, "c": 5.786, "beta": 105.08}, "sites": [["Na", "2a", 0, 0, 0], ["Na", "4g", 0, 0.3434, 0], ["Mn", "2d", 0, 0.5, 0.5], ["Np", "4h", 0, 0.1636, 0.5], ["N", "4i", 0.239, 0, 0.6832], ["N", "8j", 0.2453, 0.1683, 0.3052]], "relaxed_in": "r²SCAN", "starting_structure": "a calculated one from the Alexandria database"}, "values": {"neel_temperature_K": null}, "ground_state": {"method": "r²SCAN", "program": "dft", "energy_above_hull_meV_per_atom": 7, "magnetic_order": "antiferromagnetic"}, "notes_on_the_results": {"notes": ["Because of the f moments of Np, none of the figures below is given as a value.", "They are fitted to E = −Σ J e·e over pairs of unit vectors, so a positive J favours parallel spins. There are 16 couplings, out to 6.8 Å, which take in those of longer bonds. Of the couplings, 6 are too small to tell from none, and taken as none. The fit misses the energies by 0.08 meV per spin, where those energies span 38 meV per spin. The spins are Mn 4.0 and Np 1.0 μB, by the orders' net moments. Spin–orbit coupling is left out, and the functional describes the f moments of Np badly, so what follows may be far from the truth.", "The chief couplings in meV, each with the first atom's number of such neighbours and how their spins lie: Mn–Np +11.0 (4 at 3.24 Å, parallel), +0.8 (2 at 3.50 Å, opposed), +0.39 (4 at 6.53 Å, opposed); Np–Np −6.2 (2 at 3.29 Å, opposed), −6.8 (1 at 3.40 Å, parallel), +0.17 (2 at 5.79 Å, parallel), −0.10 (2 at 6.00 Å, opposed), −0.32 (2 at 6.48 Å, parallel); Mn–Mn +2.8 (2 at 5.51 Å, parallel), −0.26 (2 at 5.79 Å, parallel).", "All of one atom's couplings add up to: Mn +45.8, Np +25.9 meV. In such a sum each counts as positive where it favours this order. In the model, parallel spins lie 6.2 meV per spin above this order, with the structure held.", "In the model this order is stable against every small turn, so no spiral, canting or other order lies lower.", "In a classical Monte Carlo (UppASD) it orders at 50 K, against 132 K in mean field. In one direction its order has next to no stiffness, since its layers or chains are hardly coupled or since couplings cancel, and a lone layer or chain of such spins never quite orders. So the Monte Carlo's figure is only an estimate: the temperature at which the order spreads across the finite sample that was simulated, or across one of its layers. Whether and where the real crystal orders would depend on its anisotropy and on quantum fluctuations, which are left out. The Curie–Weiss temperature is +90 K for these classical spins.", "Magnons, by UppASD's linear spin-wave theory without anisotropy: their band is 79 meV wide, and long waves travel at 5.1 km/s in the fastest direction and 0.72 in the slowest.", "With the same couplings, quantum spins that all had one S would have mean-field and Curie–Weiss temperatures (S + 1)/S times as large as these classical ones. But the model's moments differ in size, and if the real spins do too, no such factor holds."]}, "run_times": {"this_property": ["r²SCAN single point, 22 runs (24 atoms, spin-polarised): from 14 s (75 k-points) to 3.0 min (64 k-points) on 16 vCPUs, summing to 20 min.", "r²SCAN single point, 3 runs (12 atoms, 120 k-points, spin-polarised): 50 s to 3.4 min each on 4 vCPUs (Intel Xeon), summing to 5.0 min.", "UppASD, classical Heisenberg Monte Carlo temperature scan with the model's ground state and spin waves (6 spins and 42 couplings per cell, supercells of some thousands of spins): 19 s on 16 vCPUs (AMD EPYC).", "Together these used 5.7 vCPU-hours."]}}